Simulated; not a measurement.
{"formula": "Na6VBr8", "space_group": "Fm-3m", "property": "relaxed structure and formation energy", "method": {"name": "r²SCAN+U+rVV10 (U = 1 eV on V)", "program": "dft", "known_error": "On oxides and halides with a U in our tests, it missed measured formation enthalpies by 0.03 eV per atom and volumes by 2% on average. Its competing phases and elements may have used any of our builds. Put on one zero, their energies agreed within 0.13 meV per atom in nine of ten, but about one magnetic run in fifty ended in another state."}, "notes": ["A learned potential took the relaxation's first steps, and DFT finished it. No distortion of lower symmetry was looked for, except any that an order of spins or orbitals brings, so the crystal may be unstable against one.", "The hull is built from a list of measured and predicted phases of these elements, in the same method. Most of those were relaxed by a learned potential and then loosely by DFT, which in a few left the potential's cell as it was.", "The energies of the metals with a U, and of O₂, F₂ and Cl₂, each have a shift that is fitted to measured formation enthalpies.", "A label such as Br1 counts that element's sites, in the structure's order.", "The formation energy is relative to bcc Na, V's fitted energy and solid Br₂.", "Our list of phases has no other structure of this formula, so none was compared.", "In our tests on five chlorides and bromides, the gap in r²SCAN with a U was up to 1.5 eV too narrow.", "r²SCAN+U+rVV10 can choose the wrong magnetic order, or give one to a crystal that really has none."], "caution": "Some of these results are doubtful; see the notes after them.", "values": {"formation_energy_eV_per_atom": -1.674, "energy_above_hull_meV_per_atom": 8, "band_gap_eV": 3.16, "gap_is_direct": true, "least_direct_gap_eV": 3.16, "density_g_per_cm3": 3.44, "volume_Å3_per_atom": 26.64, "magnetic_order": "ferromagnetic", "kind_of_order_is_decided_in_this_method": false, "net_moment_μB_per_formula_unit": 3.0, "dimensions_of_bonding": 3, "is_polar": false, "nearest_neighbours_Å": {"V–Br": 2.69, "Na–Br": 2.92}, "neighbours": {"Na": "6 Br (2 at 2.92 and 4 at 2.93 Å) [NaBr₆ octahedron, angles 81 to 99°]", "V": "6 Br at 2.69 Å [VBr₆ octahedron]", "Br1": "6 Na at 2.92 Å", "Br2": "1 V at 2.69 Å and 4 Na at 2.93 Å"}, "lowest_mixture_of_other_formulas": [{"formula": "NaBr", "space_group": "Fm-3m", "share_of_atoms": 0.8, "formation_energy_eV_per_atom": -1.8, "structure_is_from": "the Materials Project"}, {"formula": "VBr2", "space_group": "P-3m1", "share_of_atoms": 0.2, "formation_energy_eV_per_atom": -1.209, "structure_is_from": "the Materials Project"}], "energy_above_that_mixture_meV_per_atom": 8}, "structure": {"cell": {"a": 11.692}, "sites": [["Na", "24d", 0, 0.25, 0.25], ["V", "4a", 0, 0, 0], ["Br", "8c", 0.25, 0.25, 0.25], ["Br", "24e", 0.2301, 0, 0]], "relaxed_in": "r²SCAN+U+rVV10 (U = 1 eV on V)", "before_relaxation": {"source": "a calculated one, made by putting other elements into a structure from the Materials Project or the Crystallography Open Database and relaxing it with the learned potential PET-OMat", "space_group": "Fm-3m", "cell": {"a": 11.985}, "sites": [["Na", "24d", 0, 0.25, 0.25], ["V", "4a", 0, 0, 0], ["Br", "8c", 0.25, 0.25, 0.25], ["Br", "24e", 0.2238, 0, 0]]}}, "notes_on_the_results": {"notes": ["Another state ties with parallel spins, which are shown by convention.", "Through its 6 Br, Na shares edges with 8 Na and 2 V, and corners with 6 Na (Na–Br–Na 171 to 180°). Through its 6 Br, V shares edges with 12 Na.", "The relaxed crystal is itself among the listed phases, one from Alexandria.", "The magnetic order is undecided, since the lowest states are too close to rank with confidence. The spins lie 8.3 Å or more apart and hardly couple, so they would be paramagnetic at all but the lowest temperatures.", "The gap depends on the order: in r²SCAN+U+rVV10 and on the same k-points, another state, with opposed spins and no net moment, has a gap that is 0.08 eV wider.", "Occupations of the d shells' natural orbitals, out of 1 for each spin, with U = 1 eV on V: V, majority 0.99 × 3, 0.16 × 2 and minority 0.12 × 2, 0.03 × 3.", "The band gap is direct, at X. Both edges of the gap belong to the majority spin."]}, "run_times": {"relaxation_and_ground_state": ["r²SCAN+U+rVV10 single point, 4 runs (spin-polarised): from 10 s (15 atoms, 16 k-points, light settings) to 25 s (30 atoms, 8 k-points, light settings) on 4 vCPUs (Intel Xeon), summing to 61 s.", "r²SCAN+U+rVV10 single point, 4 runs (spin-polarised): from 8 s (15 atoms, 5×5×5 k-mesh) to 15 s (30 atoms, 16 k-points, light settings) on 16 vCPUs, summing to 49 s.", "r²SCAN+U+rVV10 relaxation (15 atoms, 3×3×3 k-mesh, spin-polarised, 5 steps): 7 s on 16 vCPUs (AMD EPYC).", "r²SCAN+U+rVV10 single point (15 atoms, 16 k-points, light settings): 35 s on 4 vCPUs (Intel Xeon).", "r²SCAN+U+rVV10 single point with band energies, 3 runs (15 atoms, 128 k-points, spin-polarised): from 14 s (bands at 22 k-points) to 17 s (bands at 11 k-points) on 16 vCPUs (Intel Xeon), summing to 47 s.", "Together these used 34 vCPU-minutes."]}}